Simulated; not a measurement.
{"formula": "CuPdSe4", "space_group": "C2/m", "property": "optical response and colour of a metal", "method": {"name": "r²SCAN", "program": "dft", "known_error": "In our tests on 21 metals, its reflectance near 633 nm missed the measured one by 4 percentage points in the median, but by 19 to 28 in copper, TiN and AuAl₂, and in an earlier test by 38 in VN."}, "notes": ["The spectrum is that of independent particles, without local fields or spin–orbit coupling. The free electrons' damping isn't calculated, but taken as 0.1 eV. The transitions between bands are smeared by 0.1 eV, and their lifetimes, which would smooth peaks and dips, are left out.", "A reflectance is a flat surface's at normal incidence, and the colour is that of its mirror reflection in daylight. They and ε are means over polarisations. The film is free-standing and has that mean ε, and the sunlight is AM1.5G. The sphere is far smaller than the wavelength, and a value for a range is a mean over photon energy.", "The lowest plasmon is taken as the first energy at which ε₁ rises through zero with an ε₂ under 2, or under 5 if that zero is sharp. The strongest peak of energy loss can lie far higher. Over 8 eV ε₁ often grazes zero, so the plasmon can be many eV wide, and another zero could have counted. Its energy hasn't been tested against measurement."], "structure": {"cell": {"a": 11.442, "b": 3.726, "c": 6.491, "beta": 122.15}, "sites": [["Cu", "2a", 0, 0, 0], ["Pd", "2d", 0, 0.5, 0.5], ["Se", "4i", 0.1251, 0, 0.4328], ["Se", "4i", 0.355, 0, 0.0436]], "relaxed_in": "r²SCAN", "starting_structure": "a calculated one from the Alexandria database"}, "values": {"unscreened_plasma_energy_of_free_electrons_eV": 4.7, "least_unscreened_plasma_energy_over_polarisations_eV": 3.22, "polarisation_of_plasmon_and_onset": "in the direction in which the crystal conducts best", "lowest_plasmon_eV": 20.1, "interband_onset_eV": null, "reflectance_percent": {"450 nm": 69, "550 nm": 72, "633 nm": 71, "650 nm": 71}, "permittivity_at_633_nm": {"ε1": -15, "ε2": 20}, "interband_ε2": {"0.5 eV": 86, "0.75 eV": 70, "1 eV": 64, "1.25 eV": 40, "1.5 eV": 28, "2 eV": 19, "3 eV": 7.6, "5 eV": 2.8}, "plasmonic_quality_−ε1/ε2_at_633_nm": 0.75, "colour_CIELAB": {"L*": 88, "a*": -1, "b*": 2, "C*": 2}, "sunlight_absorbed_by_an_opaque_piece_percent": 29, "daylight_through_a_10_nm_film_percent": 23, "width_of_hyperbolic_range_eV": 0.0, "absorption_of_a_small_sphere_in_water_um2_per_um3": {"400 to 700 nm": 15, "700 to 1350 nm": 3.2}, "mean_interband_ε2_from_800_to_2500_nm": 56}, "ground_state": {"method": "r²SCAN", "program": "dft", "energy_above_hull_meV_per_atom": 68, "magnetic_order": "none"}, "notes_on_the_results": {"notes": ["The free electrons' plasma energy is 4.70 eV (5.4 at 4° from a, 5.2 along b and 3.2 nearly perpendicular to the ab plane). The plasmon is given for light polarised in the direction in which the crystal conducts best. That polarisation's ε₁ first rises through zero at 6.08 eV, but with an ε₂ of 2.3 that is too damped to count as a plasmon. With such a loss a zero counts only if its width is under a fifth of its energy, and this one's width is 2.03 eV. The lowest zero that is sharp, or has little loss, is the plasmon at 20.10 eV.", "For light polarised in the direction in which the crystal conducts best, the ε₂ of the transitions between bands is already over 1 at 0.3 eV, the lowest energy that is looked at, so no onset is given. A clear window, in which it stays under 1 just above the plasmon, is looked for only where the plasmon lies under 5 eV.", "At 633 nm, by axis, ε is −23 + 19i along b, −23 + 18i along a and −0.08 + 24i perpendicular to the ab plane. Depending on the polarisation, the reflectance runs from 57 to 79%, a contrast of 22 points.", "Between 0.5 and 5 eV, a small sphere of it in water absorbs with its most prominent peak at 4.44 eV, where its cross-section for each volume is 130 μm² per μm³ and ε is −2.9 + 2.3i for the polarisation that absorbs most. The sphere's plasmon needs ε₁ near −3.5 and a small ε₂.", "From 4.78 eV to 6.56 eV, ε₁ is negative for one polarisation and positive for another, and that is the widest of several such stretches. But to count as hyperbolic it has to be larger in size than ε₂ in both, and no such range is 0.05 eV wide. Within that stretch it comes nearest at 5.69 eV, where ε is −2.1 + 2.6i nearly perpendicular to the bc plane and 2.2 + 2.7i at 4° from c.", "The remaining notes are on the crystal's structure and ground state.", "Another structure of this formula, one from Alexandria in space group P2/c, lies 18 meV per atom below the crystal."]}, "run_times": {"this_property": ["r²SCAN single point with independent-particle optics (6 atoms, 540 k-points, 270-point k-mesh for the optics, 92 bands, k·p interpolation between the k-points): 2.7 min on 4 vCPUs (Intel Xeon)."]}}